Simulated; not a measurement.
{"formula": "PdS2", "space_group": "Pbca", "property": "each d shell's own U and V, and the gap and moments with them", "method": {"name": "linear response for U and V in r²SCAN, starting from the crystal as relaxed in r²SCAN+rVV10", "program": "dft", "settings": {"element": "Pd"}, "run_in": "r²SCAN+U+V", "as_run": ["The DFT code calculated U and V by linear response in r²SCAN, without spin and with no atom moved, and repeated that until they were self-consistent."], "by_quantity": ["band gap: r²SCAN with its own U and V"], "in_general": "U, the repulsion within a d shell, and V, that with the ligands' p shells, come from their occupations' response to shifted levels, self-consistently in r²SCAN, on the ground state's structure and magnetic order. A U belongs to its functional and orbitals, here the 2+ ions'. Gaps missed measured ones by 0.4 eV on average in chlorides, bromides and chalcogenides, and 1 in oxides. MnF₂'s is over 3 eV too narrow. The DFT code calculates the states, their responses and each U and V. Our own scripts take means, gaps and orbitals' shares from its outputs, and the middle of any V that it gives only as a range.", "caveats": ["U and V are calculated, but the orbitals on which they act were chosen here partly for giving gaps nearer to some measured ones, perhaps including this crystal's."]}, "notes": ["The DFT code calculated U and V by linear response in r²SCAN, without spin and with no atom moved, and repeated that until they were self-consistent."], "values": {"mean_U_by_linear_response_in_r²SCAN_in_eV": 7.37, "mean_V_to_the_ligands_by_linear_response_in_r²SCAN_in_eV": 0.57, "band_gap_by_r²SCAN+U+V_in_eV": 0.91, "band_gap_by_r²SCAN+U_with_its_own_U_and_no_V_in_eV": 0.73, "largest_moment_of_an_atom_by_r²SCAN+U+V_in_μB": 0}, "structure": {"cell": {"a": 5.479, "b": 5.562, "c": 7.512}, "sites": [["Pd", "4a", 0, 0, 0], ["S", "8c", 0.1049, 0.1104, 0.4175]], "relaxed_in": "r²SCAN+rVV10", "starting_structure": "a measured one from the Crystallography Open Database"}, "notes_on_the_results": {"notes": ["U: Pd 7.37 eV. V: Pd–S 0.57 eV at 2.33 Å.", "Raising the d levels of one Pd atom drives electrons out of its shell at 0.177 per eV with the potential held, and at 0.0792 once the other electrons have responded. U is roughly the difference of those two rates' reciprocals.", "Occupations of the natural d orbitals, out of 1: Pd, 8.95 electrons, 0.97 × 4, 0.59 of each spin.", "Band gap: U and V give 0.91 eV, the same U alone gives 0.73 eV, and plain r²SCAN gives 0.07 eV.", "Within 0.3 eV of the k-mesh's band edges, the valence band is 71% S p and 21% Pd d, and the conduction band 50% Pd d and 40% S p. Here d is counted on the 2+ ions' orbitals."]}, "run_times": {"this_calculation": ["r²SCAN+U+V self-consistent Hubbard parameters by DFPT with ground states and bands (12 atoms, 8 k-points, 8-point q-mesh): 3.2 min on 16 vCPUs (AMD EPYC)."]}}